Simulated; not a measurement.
{"series": "A molecule breaks one of a surface atom's bonds (the proton's relay: none; the surface: Ge(100)-(2×1), with one H on each dimer atom; the site: 1; the bond: to *Ge (a back bond); the atom's end groups: Br₂; the atom's bonds to the solid: 2; the earlier steps: 1 × HBr)", "what_changes": "the etchant", "about": "These values are gathered from the members' own records, and the series may have further members that aren't given here. A pair of members is compared in the methods that have both. The methods disagree on it if two put it in opposite orders, each by more than any stated margin, and it's otherwise too close to tell if one is within that margin. Signs are counted likewise. A percentage is null where the mean size is within the margin. Agreement between methods doesn't show that they're right.", "quantities": [{"quantity": "the reaction energy, in eV", "methods_and_checks": ["Plane-wave PAW DFT on slabs in VASP 6.6.1, with no zero-point terms. A learned potential proposed the structures, r²SCAN+rVV10 converged them, and any other method is a single point on those. Where 17 saddles from the same search were set against experiments, mostly for small molecules on silicon and metals, r²SCAN+rVV10's energy from the gas was off by 0.38 eV on average (70% of their mean size), and too low in 16. Against seven measured activation energies of eliminations from silanes, halodisilanes and germanes in the gas, r²SCAN+rVV10 with zero-point terms was off by 0.18 eV on average (8%), and missed our mark on the changes between like reactions (0.28 eV off, or about 100% of their mean size). On those molecules ωB97M-V (7%) and CCSD(T) (5%) met our marks. The highest step of one atom's removal didn't predict the measured activation energies of eight whole etches of Si and SiO₂, and missed our mark. Three of those, all by halogens or their atoms, had a stage for which no path to a stable product was found, and the other five were off by 0.8 eV on average (about 80%). These checks, and any counts of repeated searches, are from calculations in our DFT code, another code. The quickest 26 of 28 steps that were searched afresh in both codes had the same sort of outcome, though in one a search found only a part of the path. Their r²SCAN+rVV10 barriers and other energies differed by a mean 0.018 eV (under 2%), and by at most 0.05 eV but for two reaction energies (0.13 and 0.28 eV), whose searches probably found different products. The other 2 weren't compared. RPBE has no dispersion term, so can put a state that dispersion binds, as it does a large adsorbed molecule, far too high. The methods' agreement is therefore also counted without it."], "members": [{"member": "Br₂", "note": "Its own record lists a doubt. A search for the etchant's first reaction there has a record of its own. It's to the lowest product found. The first search's product gives -1.18 eV in r²SCAN+rVV10. In the lowest product one of the etchant's atoms bridges two others.", "r²SCAN+rVV10": -1.42, "HSE06-D3(BJ)": -1.44, "rev-vdW-DF2": -1.34, "RPBE": -0.43}, {"member": "HBr", "r²SCAN+rVV10": -0.29, "HSE06-D3(BJ)": -0.25, "rev-vdW-DF2": -0.28, "RPBE": 0.05}], "agreement": {"margin": 0.03, "all methods but RPBE": {"on_each_member's_sign": {"agree": 2, "disagree": 0}, "on_each_pair's_order": {"agree": 1, "disagree": 0}}, "all methods": {"on_each_member's_sign": {"agree": 1, "disagree": 1}, "on_each_pair's_order": {"agree": 1, "disagree": 0}}, "HSE06-D3(BJ) against r²SCAN+rVV10": {"on_each_member's_sign": {"agree": 2, "disagree": 0}, "on_each_pair's_order": {"agree": 1, "disagree": 0}, "mean_difference": 0.01, "mean_absolute_difference_as_percent_of_the_mean_size": 3.5, "mean_absolute_difference_in_changes_between_members_as_percent_of_their_mean_size": 5.3}, "rev-vdW-DF2 against r²SCAN+rVV10": {"on_each_member's_sign": {"agree": 2, "disagree": 0}, "on_each_pair's_order": {"agree": 1, "disagree": 0}, "mean_difference": 0.045, "mean_absolute_difference_as_percent_of_the_mean_size": 5.3, "mean_absolute_difference_in_changes_between_members_as_percent_of_their_mean_size": 6.2}, "RPBE against r²SCAN+rVV10": {"on_each_member's_sign": {"agree": 1, "disagree": 1}, "on_each_pair's_order": {"agree": 1, "disagree": 0}, "mean_difference": 0.665, "mean_absolute_difference_as_percent_of_the_mean_size": 77.8, "mean_absolute_difference_in_changes_between_members_as_percent_of_their_mean_size": 57.5}}}]}